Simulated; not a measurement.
{"material": "amorphous SiO₂/largely crystalline HfO₂ with an oxide layer of 50% La and 50% Lu, at 10.9×10¹⁴ cations/cm²", "family": "thinner and thicker dipole layers between amorphous silica and largely crystalline hafnia", "design": {"dopant": "La", "codopant": "Lu", "share": 50, "cations": 12}, "added_cations_1e14_per_cm2": {"La": 5.44, "Lu": 5.44}, "method": "Learned potentials made this structure. NEP89 quenched the two films, and PET-MAD relaxed them, and then, with every mass set to 25 u, melted the middle of the stack at 5000 K, held it at 3200 K for 4.5 ps, cooled it to 1400 K in 9 ps and then to 100 K, and relaxed it. r²SCAN at 500 eV (PAW, Γ point, dipole correction) then relaxed it for up to 12 steps, towards 0.12 eV/Å. Atoms tagged 0 stayed where the potentials put them, and those tagged 2 moved as one body. The undoped stacks' and crystalline oxides' values were calculated beforehand in the DFT code, with the same PAW files. A threshold shift is the vacuum step of a blank, which is the same stack with a layer of HfO₂, less this stack's. The blank's layer has as many cations as this one. What HSE06 adds to the blank is taken from a blank with eight. No cell was tested for whether bonds still join the silica to the hafnia.", "check_against_measurements": "At this dose the method failed its check. With La, Al and Y, mean shifts from the blank were 0.37 V off, where predicting no shift gives 0.29, though the three came out in the measured order. From the stack with no layer, which wasn't the check's zero, they were 0.20 V off. The measured values were interpolated or scaled from other doses, and the other elements and quantities are unchecked at this one. Measured with La alone, in other stacks: −55 mV for each 10¹⁴/cm² (Suarez-Segovia et al., IEEE Electron Device Letters), and −0.35 V from a cap of unknown dose (Sato et al., VLSI Symposium 2008). No measured shift was compared for Lu.", "limits": "There is no silicon channel, gate metal or fixed charge, and the layer was put at the interface by hand. The potentials have no explicit long-range electrostatics. PET-MAD's energies favour large dipoles more than r²SCAN's do, so it probably exaggerates differences between layers. The slab's free faces can set its gap. The melt's height is fixed by an assumed volume for each oxide, which the added thickness mostly repeats.", "note": "This is one small glass. Its step scatters from glass to glass by 0.6 to 1.2 V, depending on the layer, so only the mean of many is a prediction. A state's shares are as the DFT code divides it among the atoms, and another division would give other shares.", "zero_of_the_shifts": "The blank only adds HfO₂ to HfO₂, which should shift nothing, yet its vacuum step lies 0.41 ± 0.05 V from that of the stack with no layer, for an unknown cause. So the zero of these shifts is unsure by about that much, and those from the blank were mostly more negative than the measured ones.", "threshold_shift_of_all_cells_V": {"mean": -0.626, "standard_error": 0.07, "cells": 127, "mean_from_the_stack_with_no_layer": -0.213}, "r2SCAN": {"vacuum_step_hafnia_less_silica_eV": -1.59, "slab_gap_eV": 4.11, "highest_filled_state_shares": {"O": 0.88, "Si": 0.01, "Hf": 0.01, "Lu": 0.07, "La": 0.03}, "lowest_empty_state_shares": {"O": 0.41, "Si": 0.0, "Hf": 0.56, "Lu": 0.02, "La": 0.01}, "threshold_shift_V": -0.393, "largest_force_left_eV_per_angstrom": 0.327, "dopants": {"La": {"effective_coordination_number": 5.66, "oxygen_bond_angstrom": 2.47, "share_of_its_oxygens_on_Si": 0.29, "share_of_its_oxygens_on_Hf": 0.55}, "Lu": {"effective_coordination_number": 5.24, "oxygen_bond_angstrom": 2.192, "share_of_its_oxygens_on_Si": 0.31, "share_of_its_oxygens_on_Hf": 0.54}}, "Si_O_Si_bridges": 42, "oxygens_on_one_Si": 12, "O_O_bonds": 0}, "structure_from_the_learned_potentials": {"cell_angstrom": [10.5, 10.5, 31.0], "elements": "O Si O O O O O O O O O O O Si Si Si O O Si Si O O O O Si Si O Si Si O Si O Si O O O O Si O Si Si O O O Si O O O O O Si O O O O O O O Si O Si O Si O O Si Si Si Si O O O Hf O O Hf Hf O O O O O O O O O O O O Hf O O O Hf O Hf O O O O O O Hf O Hf O O Hf Hf Hf O O Hf O O O Hf Hf O O O O Hf O Hf Hf O Hf O Hf O Hf O O Hf Hf O O O Hf O O O Hf Lu O O O La La O O O O O Lu La La O O O O O O Lu La O Lu O Lu La O Lu O", "tags": "011001110001000011001101111100011001001110000010100101100001111000110011111211222221112122211112112122211122112122221122112121221122211222111212111111111111111111111111111111", "positions_angstrom": [[9.02, 7.674, 6.262], [8.855, 8.37, 12.49], [3.746, 7.484, 10.509], [6.569, 7.898, 8.872], [5.704, 0.952, 7.914], [2.58, 8.876, 12.542], [8.516, 7.206, 13.58], [2.239, 1.577, 10.213], [7.184, 9.766, 6.324], [5.627, 4.313, 5.696], [6.888, 3.154, 7.58], [1.19, 3.504, 11.836], [9.786, 10.264, 6.222], [10.114, 6.482, 6.6], [3.222, 9.884, 6.542], [6.782, 3.162, 5.952], [8.088, 9.698, 13.082], [10.442, 8.705, 12.645], [4.653, 4.762, 6.962], [9.652, 3.538, 6.236], [5.908, 6.222, 10.714], [1.263, 7.178, 11.027], [3.261, 10.345, 8.094], [5.532, 2.444, 9.995], [4.804, 7.015, 11.63], [2.269, 7.829, 9.939], [1.951, 9.431, 9.923], [1.307, 7.84, 12.522], [9.175, 4.836, 8.858], [6.327, 1.685, 5.462], [5.993, 0.391, 6.39], [7.219, 10.292, 10.228], [4.011, 9.643, 12.517], [0.166, 2.249, 6.095], [3.303, 5.57, 6.537], [9.489, 4.492, 12.959], [5.41, 5.811, 7.927], [2.508, 6.942, 6.954], [4.356, 0.358, 11.462], [2.793, 1.004, 14.349], [7.715, 8.907, 9.608], [2.224, 7.022, 8.547], [3.272, 8.268, 6.462], [9.987, 6.098, 8.192], [8.67, 9.215, 6.752], [1.891, 0.118, 5.921], [8.437, 8.123, 10.911], [4.352, 3.371, 7.798], [6.198, 2.002, 12.477], [10.084, 5.055, 5.79], [0.534, 0.724, 6.624], [9.415, 2.18, 11.586], [1.067, 7.062, 6.242], [1.97, 1.25, 12.948], [1.417, 6.71, 13.662], [8.748, 9.251, 8.374], [8.274, 3.358, 5.38], [9.363, 3.619, 7.82], [5.638, 2.512, 8.387], [3.72, 2.878, 11.872], [4.985, 1.911, 11.453], [1.804, 0.524, 15.535], [10.027, 3.648, 11.681], [4.597, 10.316, 5.822], [0.81, 0.624, 8.254], [6.348, 6.304, 9.127], [2.206, 2.268, 11.691], [2.058, 10.454, 17.095], [2.168, 0.381, 9.144], [7.698, 5.417, 9.122], [5.173, 8.492, 12.354], [9.796, 4.449, 10.285], [3.871, 7.54, 20.147], [3.821, 8.863, 21.974], [7.312, 8.878, 22.006], [2.014, 0.798, 25.187], [2.179, 10.178, 21.415], [5.542, 6.16, 20.038], [3.763, 7.196, 25.618], [3.763, 10.004, 25.559], [7.262, 10.005, 25.567], [7.265, 1.947, 25.617], [3.764, 4.754, 25.564], [9.224, 1.236, 20.015], [7.223, 3.615, 21.91], [10.404, 3.16, 17.974], [9.004, 4.801, 23.611], [0.568, 10.307, 17.763], [9.013, 7.522, 23.803], [9.013, 0.8, 25.189], [5.512, 10.049, 23.605], [0.239, 9.428, 21.758], [3.486, 6.082, 16.352], [5.525, 10.2, 21.583], [2.345, 8.926, 19.891], [2.014, 6.048, 25.191], [0.251, 3.598, 21.893], [8.582, 5.216, 15.895], [9.003, 10.049, 23.605], [7.501, 6.185, 21.775], [7.262, 4.756, 25.572], [5.513, 4.8, 23.61], [5.515, 0.799, 25.191], [5.485, 3.364, 19.955], [5.41, 4.727, 21.516], [7.085, 0.905, 21.298], [3.764, 1.944, 25.617], [0.264, 3.385, 24.091], [9.021, 4.816, 17.798], [2.034, 5.108, 21.341], [2.011, 4.796, 23.609], [8.936, 3.918, 19.946], [3.766, 8.634, 24.088], [2.014, 2.27, 23.799], [5.514, 7.521, 23.806], [2.011, 10.045, 23.604], [4.235, 7.974, 16.264], [9.128, 5.03, 21.598], [0.262, 10.004, 25.557], [0.265, 7.196, 25.617], [1.902, 3.83, 19.74], [1.544, 1.277, 20.422], [0.264, 8.633, 24.087], [4.006, 0.793, 21.028], [7.264, 3.39, 24.094], [8.859, 10.162, 21.361], [7.265, 7.198, 25.619], [3.764, 3.385, 24.091], [0.223, 6.161, 21.156], [7.303, 2.488, 19.879], [0.266, 1.945, 25.616], [9.012, 6.051, 25.194], [5.516, 2.272, 23.805], [3.687, 6.213, 21.694], [7.224, 7.41, 20.317], [5.515, 6.05, 25.195], [9.014, 2.273, 23.803], [0.263, 4.755, 25.562], [8.648, 8.875, 19.82], [0.193, 2.664, 19.955], [3.686, 3.678, 21.909], [2.014, 7.519, 23.801], [6.752, 1.018, 18.498], [7.263, 8.639, 24.091], [1.974, 4.845, 17.599], [1.28, 4.496, 15.541], [8.163, 9.294, 16.898], [7.483, 1.009, 15.452], [3.241, 4.686, 14.372], [0.386, 7.999, 18.953], [5.393, 9.808, 16.311], [2.484, 6.299, 19.4], [3.606, 2.309, 14.8], [5.954, 7.388, 15.24], [4.952, 7.664, 18.049], [7.151, 9.288, 15.051], [5.532, 5.156, 17.689], [6.862, 5.525, 14.042], [4.572, 6.006, 12.864], [2.566, 8.917, 16.871], [5.67, 8.854, 20.072], [3.132, 0.906, 17.861], [5.582, 4.252, 15.419], [3.852, 3.652, 17.783], [6.435, 9.496, 18.087], [5.519, 1.939, 16.196], [0.16, 6.057, 17.794], [10.273, 5.591, 14.548], [7.402, 3.455, 17.916], [7.857, 0.905, 11.839], [9.076, 0.99, 17.091], [3.968, 10.349, 14.006], [3.49, 2.301, 19.512], [8.016, 6.307, 18.829]]}, "structure_after_r2SCAN": {"cell_angstrom": [10.5, 10.5, 31.0], "elements": "O Si O O O O O O O O O O O Si Si Si O O Si Si O O O O Si Si O Si Si O Si O Si O O O O Si O Si Si O O O Si O O O O O Si O O O O O O O Si O Si O Si O O Si Si Si Si O O O Hf O O Hf Hf O O O O O O O O O O O O Hf O O O Hf O Hf O O O O O O Hf O Hf O O Hf Hf Hf O O Hf O O O Hf Hf O O O O Hf O Hf Hf O Hf O Hf O Hf O O Hf Hf O O O Hf O O O Hf Lu O O O La La O O O O O Lu La La O O O O O O Lu La O Lu O Lu La O Lu O", "tags": "011001110001000011001101111100011001001110000010100101100001111000110011111211222221112122211112112122211122112122221122112121221122211222111212111111111111111111111111111111", "positions_angstrom": [[9.02, 7.674, 6.262], [8.996, 8.209, 12.257], [3.925, 7.768, 10.357], [6.569, 7.898, 8.872], [5.704, 0.952, 7.914], [2.683, 8.807, 12.541], [8.529, 7.123, 13.393], [2.249, 1.692, 10.042], [7.184, 9.766, 6.324], [5.627, 4.313, 5.696], [6.888, 3.154, 7.58], [1.164, 3.536, 11.79], [9.786, 10.264, 6.222], [10.114, 6.482, 6.6], [3.222, 9.884, 6.542], [6.782, 3.162, 5.952], [8.279, 9.518, 12.855], [10.563, 8.554, 12.429], [4.653, 4.762, 6.962], [9.652, 3.538, 6.236], [5.919, 6.234, 10.724], [1.553, 7.048, 10.997], [3.261, 10.345, 8.094], [5.562, 2.481, 9.996], [4.839, 7.166, 11.539], [2.376, 7.881, 9.891], [1.926, 9.453, 9.947], [1.444, 7.739, 12.461], [9.175, 4.836, 8.858], [6.327, 1.685, 5.462], [5.993, 0.391, 6.39], [7.275, 10.228, 10.35], [4.03, 9.692, 12.405], [0.166, 2.249, 6.095], [3.303, 5.57, 6.537], [9.426, 4.553, 12.914], [5.41, 5.811, 7.927], [2.508, 6.942, 6.954], [4.31, 0.33, 11.256], [2.514, 0.973, 14.082], [7.73, 8.891, 9.6], [2.224, 7.022, 8.547], [3.272, 8.268, 6.462], [9.987, 6.098, 8.192], [8.67, 9.215, 6.752], [1.891, 0.118, 5.921], [8.524, 7.938, 10.725], [4.352, 3.371, 7.798], [6.045, 1.938, 12.505], [10.084, 5.055, 5.79], [0.534, 0.724, 6.624], [9.34, 2.213, 11.672], [1.067, 7.062, 6.242], [1.779, 1.134, 12.631], [1.465, 6.651, 13.622], [8.748, 9.251, 8.374], [8.274, 3.358, 5.38], [9.363, 3.619, 7.82], [5.638, 2.512, 8.387], [3.654, 2.835, 11.783], [4.934, 1.869, 11.372], [1.472, 0.32, 15.128], [9.987, 3.669, 11.692], [4.597, 10.316, 5.822], [0.81, 0.624, 8.254], [6.348, 6.304, 9.127], [2.123, 2.273, 11.533], [1.942, 10.07, 16.577], [2.168, 0.381, 9.144], [7.698, 5.417, 9.122], [5.276, 8.599, 12.365], [9.783, 4.432, 10.277], [3.857, 7.232, 19.407], [3.825, 8.55, 21.29], [7.314, 8.597, 21.346], [2.019, 0.527, 24.496], [2.175, 9.833, 20.731], [5.665, 5.864, 19.301], [3.768, 6.926, 24.928], [3.768, 9.733, 24.868], [7.267, 9.735, 24.876], [7.27, 1.676, 24.927], [3.769, 4.483, 24.874], [9.217, 0.895, 19.302], [7.237, 3.334, 21.228], [10.419, 2.889, 17.372], [9.009, 4.53, 22.92], [0.49, 9.839, 17.286], [9.018, 7.251, 23.112], [9.018, 0.529, 24.498], [5.517, 9.778, 22.915], [0.234, 9.081, 21.073], [3.44, 5.729, 15.814], [5.507, 9.901, 20.904], [2.332, 8.586, 19.208], [2.019, 5.778, 24.501], [0.233, 3.314, 21.223], [8.347, 5.023, 15.569], [9.008, 9.779, 22.914], [7.398, 5.901, 21.29], [7.267, 4.486, 24.882], [5.518, 4.53, 22.919], [5.52, 0.528, 24.5], [5.465, 3.038, 19.336], [5.432, 4.452, 20.827], [7.074, 0.588, 20.611], [3.769, 1.674, 24.926], [0.27, 3.114, 23.4], [9.045, 4.454, 17.357], [2.058, 4.797, 20.68], [2.016, 4.525, 22.918], [8.937, 3.482, 19.35], [3.771, 8.364, 23.397], [2.02, 1.999, 23.109], [5.519, 7.251, 23.115], [2.016, 9.774, 22.913], [4.156, 7.622, 15.618], [9.063, 4.792, 20.866], [0.267, 9.733, 24.866], [0.27, 6.926, 24.926], [1.898, 3.489, 19.097], [1.531, 0.942, 19.806], [0.269, 8.363, 23.396], [3.99, 0.475, 20.368], [7.269, 3.119, 23.403], [8.867, 9.881, 20.66], [7.27, 6.927, 24.929], [3.77, 3.115, 23.4], [0.262, 5.858, 20.569], [7.262, 2.166, 19.213], [0.271, 1.674, 24.925], [9.018, 5.78, 24.504], [5.521, 2.001, 23.114], [3.757, 5.895, 20.962], [7.236, 7.132, 19.812], [5.52, 5.779, 24.504], [9.019, 2.003, 23.112], [0.268, 4.484, 24.871], [8.601, 8.598, 19.176], [0.199, 2.324, 19.363], [3.688, 3.387, 21.25], [2.019, 7.248, 23.111], [6.668, 0.758, 17.772], [7.268, 8.368, 23.4], [1.977, 4.477, 16.999], [1.179, 4.219, 15.004], [8.099, 8.984, 16.369], [7.555, 0.718, 14.669], [3.061, 4.533, 13.777], [0.298, 7.573, 18.444], [5.372, 9.39, 15.603], [2.412, 5.964, 18.768], [3.228, 2.291, 14.584], [6.025, 6.854, 14.94], [4.749, 7.416, 17.457], [7.152, 8.723, 14.512], [5.513, 4.837, 16.934], [6.979, 5.159, 13.554], [4.36, 6.19, 12.692], [2.502, 8.623, 16.099], [5.67, 8.543, 19.428], [3.052, 0.5, 17.301], [5.576, 3.879, 14.749], [3.87, 3.318, 17.161], [6.312, 9.24, 17.462], [5.467, 1.595, 15.328], [0.116, 5.798, 16.926], [10.259, 5.673, 14.605], [7.394, 3.213, 17.352], [7.843, 0.862, 12.061], [9.086, 0.596, 16.421], [3.892, 10.542, 13.792], [3.492, 1.981, 18.857], [8.566, 5.906, 18.834]]}, "run_times": ["melt and quench of 2 cells with the learned potential PET-MAD, 64 runs (174 atoms): 2,757 to 5,370 s each on 4 vCPUs (AMD EPYC, Intel Xeon).", "r²SCAN relaxation, 128 runs (174 atoms): 119 to 1,285 s each on 16 vCPUs (AMD EPYC, Intel Xeon).", "HSE06 single point, 3 runs (174 atoms): 583 to 1,109 s each on 16 vCPUs (AMD EPYC, Intel Xeon)."]}